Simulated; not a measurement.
{"formula": "TaC", "space_group": "Fm-3m", "property": "dilute substitutional solute", "of": {"solute": "Mo"}, "method": {"name": "r²SCAN supercell, relaxed in a fixed cell and corrected for its strain", "program": "dft", "known_error": "In pure non-magnetic metals, plain r²SCAN missed 22 measured heats of solution by 0.13 eV on average and up to 0.5, 32 changes of volume by 0.6 Å³ and up to 3.8, with transition metals' the worst, and 18 bindings with a vacancy by 0.07 eV and up to 0.2, and all three heats at saturation were 0.3 to 0.7 eV too high; no compound was checked."}, "notes": ["One atom of Mo took the place of one of Ta or C in a supercell of 54 atoms that repeats every 9.5 Å, and the atoms were relaxed in the fixed cell. Each of two unlike sites was calculated.", "No site between the atoms was calculated. Each relaxation kept its starting symmetry, so a lower form with less would have been missed. Zero-point motion and the entropy of vibrations are left out.", "The values leave out spin–orbit coupling."], "structure": {"cell": {"a": 4.462}, "sites": [["Ta", "4a", 0, 0, 0], ["C", "4b", 0.5, 0.5, 0.5]], "relaxed_in": "r²SCAN", "starting_structure": "a measured one from the Crystallography Open Database"}, "values": {"replaces": "Ta", "heat_of_solution_from_its_element_eV": 0.03, "chemical_potential_of_the_replaced_atom_for_that_heat_from_its_element_eV": -1.38, "heat_of_solution_at_saturation_eV": 0.35, "change_of_volume_Å3_per_solute_atom": -0.8, "strongest_binding_with_a_neighbouring_vacancy_that_is_not_rare_at_that_chemical_potential_eV": 0.18, "that_vacancy_is_of": "C"}, "ground_state": {"method": "r²SCAN", "program": "dft", "energy_above_hull_meV_per_atom": 0, "magnetic_order": "none"}, "notes_on_the_results": {"notes": ["Its heat of solution on Ta is 0.03 eV, counted from bcc Mo (space group Im-3m). That is for the growth of the host that favours the solute most, with a chemical potential, counted from the element at 0 K, of −1.38 eV for Ta, in equilibrium with elemental C. It would be 8.80 eV on C, in the growth that favours each. So those differences aren't site preferences. In a growth in which the host is poorest in Ta, the Mo prefers the site of Ta to that of C by 9.12 eV. In a growth in which the host is poorest in C, the Mo prefers the site of Ta to that of C by 8.41 eV. At saturation the heat on Ta is 0.35 eV, with chemical potentials, counted from the elements at 0 K, of −0.32 eV for Mo and −1.38 eV for Ta, in equilibrium with solid MoC from the Materials Project. The higher that is, the less dissolves.", "Relaxing moves the nearest atoms: 6 C by 0.03 Å outwards on average. By the cell's stress and the host's bulk modulus, each atom of Mo would shrink the crystal by 0.8 Å³, or 7% of a mean atom's volume. The Mo has next to no moment.", "Its binding energy with a vacancy of C at 2.23 Å is 0.18 eV, so they attract. There the Mo, which is on Ta, moves 0.02 Å towards the empty site. With other neighbours it is −0.28 eV for Ta at 3.16 Å. Each is counted from the solute and the vacancy in cells of their own, with every cell corrected for its strain. A lone vacancy takes 0.65 eV on C and 1.86 eV on Ta, in the growth for which the heat of solution is given. A kind that takes over 0.3 eV more than the cheapest is rare, and its binding doesn't count."]}, "run_times": {"this_property": ["Choice of a supercell: 5 s on 16 vCPUs (Intel Xeon).", "r²SCAN single point, 3 runs (2 atoms, 18×18×18 k-mesh): 5 to 10 s each on 4 vCPUs (Intel Xeon), summing to 22 s.", "r²SCAN single point, 19 runs: from 12 s (53 atoms, 3×3×3 k-mesh, spin-polarised) to 90 s (53 atoms, 6×6×6 k-mesh) on 16 vCPUs, summing to 11 min.", "r²SCAN relaxation in a fixed cell, 12 runs (3×3×3 k-mesh): from 7 s (54 atoms, 5 steps) to 35 s (53 atoms, 7 steps) on 16 vCPUs, summing to 3.7 min.", "Together these used 4.0 vCPU-hours.", "Its runs, timed or not, include those on the perfect crystal, but not any shared ones behind its elements' energies and its competing phases."]}}